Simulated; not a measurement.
{"formula": "SrSiN2", "space_group": "P2_1/c", "property": "infrared spectrum", "method": {"name": "r²SCAN, from the harmonic vibrations at Γ and the Born charges", "program": "dft", "known_error": "In our tests of r²SCAN on 200 measured infrared and Raman lines of 41 crystals, half of the frequencies were within 1.6% and nine in ten within 7%, soft ones worst, but no intensity was compared with a measurement."}, "notes": ["By symmetry, the optical modes are 12Ag + 12Bg, seen in Raman spectra alone; and 11Au + 10Bu, seen in infrared spectra alone.", "The lines are at their harmonic, transverse frequencies. Stability away from Γ wasn't calculated. Only some are described one by one, mostly the strongest. Intensities are areas, averaged over directions and for a mole of the formula as it's written. A relative one has the largest as 100, and is null where symmetry forbids the line. Brackets give the direction of the field that is absorbed. Only the main shares of the kinetic energy are given. A line with no motion named may still stretch bonds.", "The remaining notes are on the crystal's structure and ground state.", "The gap in r²SCAN is typically 20 to 30% too narrow, by our tests."], "structure": {"cell": {"a": 5.994, "b": 7.274, "c": 5.509, "beta": 113.49}, "sites": [["Sr", "4e", 0.1617, 0.0707, 0.3241], ["Si", "4e", 0.3926, 0.6413, 0.4343], ["N", "4e", 0.282, 0.7274, 0.1188], ["N", "4e", 0.2932, 0.0899, 0.9162]], "relaxed_in": "r²SCAN", "starting_structure": "a measured one from the Crystallography Open Database"}, "values": {"infrared_active_lines": 21, "strongest_line_cm-1": 973, "its_intensity_km_per_mol": 1005, "total_intensity_km_per_mol": 4221, "highest_polar_longitudinal_frequency_cm-1": 1087, "lines": [{"frequency_cm-1": 91, "symmetry": "Au (∥ b)", "relative_intensity": 0, "raman_active": false, "kinetic_energy": "Sr 91%"}, {"frequency_cm-1": 163, "symmetry": "Au (∥ b)", "relative_intensity": 16, "raman_active": false, "kinetic_energy": "N 41%, Sr 32%, Si 28%"}, {"frequency_cm-1": 501, "symmetry": "Bu (⊥ b)", "relative_intensity": 37, "raman_active": false, "kinetic_energy": "N 72%, Si 28%"}, {"frequency_cm-1": 705, "symmetry": "Au (∥ b)", "relative_intensity": 36, "raman_active": false, "kinetic_energy": "N 57%, Si 43%", "motion": "stretches Si–N"}, {"frequency_cm-1": 708, "symmetry": "Au (∥ b)", "relative_intensity": 29, "raman_active": false, "kinetic_energy": "Si 65%, N 35%", "motion": "stretches Si–N"}, {"frequency_cm-1": 777, "symmetry": "Au (∥ b)", "relative_intensity": 19, "raman_active": false, "kinetic_energy": "N 55%, Si 45%", "motion": "stretches Si–N"}, {"frequency_cm-1": 795, "symmetry": "Bu (⊥ b)", "relative_intensity": 79, "raman_active": false, "kinetic_energy": "N 50%, Si 49%", "motion": "stretches Si–N"}, {"frequency_cm-1": 973, "symmetry": "Bu (⊥ b)", "relative_intensity": 100, "raman_active": false, "kinetic_energy": "N 77%, Si 23%", "motion": "stretches Si–N"}, {"frequency_cm-1": 1034, "symmetry": "Au (∥ b)", "relative_intensity": 30, "raman_active": false, "kinetic_energy": "N 92%", "motion": "stretches Si–N"}, {"frequency_cm-1": 1087, "symmetry": "Bg", "relative_intensity": null, "raman_active": true, "kinetic_energy": "N 83%, Si 17%", "motion": "stretches Si–N"}], "all_absorbing_lines_cm-1": [91, 107, 118, 142, 163, 164, 230, 244, 325, 387, 437, 501, 508, 572, 705, 708, 777, 795, 822, 973, 1034], "their_relative_intensities": [0, 0, 8, 16, 16, 13, 3, 3, 3, 1, 11, 37, 11, 5, 36, 29, 19, 79, 1, 100, 30]}, "ground_state": {"method": "r²SCAN", "program": "dft", "energy_above_hull_meV_per_atom": 0, "magnetic_order": "none"}, "notes_on_the_results": {"notes": ["The Born charges, as means over directions and each element's atoms, are 2.54 for Sr, 2.79 for Si and −2.66 for N."]}, "run_times": {"this_property": ["r²SCAN DFPT Γ-point phonons, permittivity and Born charges with their ground state (16 atoms, 48 k-points, 4×4×4 k-mesh for the field's response in a reduced basis): 6.5 min on 16 vCPUs (Intel Xeon)."]}}